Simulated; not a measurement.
{"formula": "Y2O3", "space_group": "Ia-3", "property": "point defect", "of": {"defect": "Na on Y's site", "site": ["Y", "8a", 0, 0, 0]}, "method": {"name": "DD-RSH-CAM supercell at one k-point, with the atoms relaxed from where r²SCAN left them after a search in PBEsol, and corrected for its size, with r²SCAN's changes of energy in a larger supercell of 160 atoms", "program": "VASP 6.6.1, with our DFT code for the band gap and the permittivities, and pydefect 0.10.1 for the correction", "known_error": "This sort of defect wasn't checked systematically, but donors' levels deeper than 0.1 eV were 0.4 eV from measured ones on average, and anion vacancies' 0.2 eV; those tests had no larger supercell and no relaxation in the hybrid. This method failed a later check on impurities of many sorts, though it would have passed without the cases in Ge. It missed 6 of 24 measured levels, and we allowed at most a fifth. With each missed one put at a band edge, it was off by 19% of the gap on average, and a guess of mid-gap by 28%. That leaves out 82 more, which it hadn't settled or hadn't been run for. Of the 17 in hosts other than Ge it missed 3, and was off by 14%, against that guess's 25%."}, "notes": ["Each charge's spin was chosen at a k-point that splits degenerate levels, and in PBEsol unless another came close there, so a higher one may be the true one. Only the nearest neighbours are listed, so longer bonds may be left out. An element's sites are numbered in the order in which the structure lists them.", "In our tests on nine oxides of Zn, Cd or main-group metals, DD-RSH-CAM's gap was always wider than the measured one, by 0.7 eV on average. So this gap may be too wide, and levels may lie nearer one edge or both than is given.", "The remaining notes are on the crystal's structure and ground state.", "The gap in r²SCAN is typically 20 to 30% too narrow, by our tests."], "caution": "Some of these results are doubtful; see the notes after them.", "structure": {"cell": {"a": 10.61}, "sites": [["Y", "8a", 0, 0, 0], ["Y", "24d", 0.2826, 0, 0.25], ["O", "48e", 0.0983, 0.1408, 0.6299]], "relaxed_in": "r²SCAN", "starting_structure": "a measured one from the Crystallography Open Database"}, "values": {"host_band_gap_eV": 7.06, "stable_charges": null, "transition_levels": [{"charges": "+3/+1", "above_valence_band_eV": null, "below_conduction_band_eV": null}, {"charges": "+1/-1", "above_valence_band_eV": null, "below_conduction_band_eV": null}, {"charges": "-1/-2", "above_valence_band_eV": 2.49, "below_conduction_band_eV": 4.57}], "capture_of_a_carrier": {"charge_before": -1, "captures": "electron", "zero_phonon_line_eV": 4.57, "relaxation_energy_eV": 1.38, "mean_phonon_energy_meV": 48, "huang_rhys_factor": 28.7, "classical_barrier_to_nonradiative_capture_eV": 1.84, "emission_peak_if_radiative_eV": 3.19, "emission_width_at_300_K_eV": 0.71}}, "ground_state": {"method": "r²SCAN", "program": "our DFT code", "energy_above_hull_meV_per_atom": 0, "magnetic_order": "none"}, "notes_on_the_results": {"notes": ["Charges from +4 to −2 were calculated, in a supercell of 80 atoms whose images lie 10.6 Å apart. There, at one mean-value k-point, away from Γ, VASP relaxed 81 defect structures with PBEsol, and then, with r²SCAN, the best at each charge that the defect held. A relaxation stops, often at its first step in the second functional, once it is predicted to gain under 4 meV more in the first or 8 meV in the second, and that gain is counted. One that runs out of steps may have up to 50 meV left. The size correction (after Kumagai and Oba) uses a static permittivity of 12.8. Each of two sites of Y had its own search through the charges. The numbers here are for the site Y1, on which the defect costs least in PBEsol at a charge of −2.", "VASP then relaxed the perfect cell and eight of the defect's structures in DD-RSH-CAM, on the same lattice. The perfect cell's atoms moved by up to 0.02 Å, which gained 0.07 eV, and the defect's structures were given the same moves beforehand. The valence-band top is the perfect cell's highest level, moved by r²SCAN's step from its k-point to the true top, and the gap of 7.1 eV is DD-RSH-CAM's by our DFT code. DD-RSH-CAM's share of exact exchange falls from 100% at short range to 27% at long range, which is the inverse of the crystal's electronic permittivity, and is half way between at 0.3 Å.", "At a charge of 0 it was run only without spin, between two states that have spin. So a lower state there may have been missed, and the level that skips it isn't settled.", "With r²SCAN, VASP also relaxed the states that are stable or nearly so in a larger supercell, of 160 atoms whose images lie 15.0 Å apart, and corrected them likewise. That changed their energies by +0.01 eV at 0, −0.01 eV at −1 and 0.00 eV at −2. DD-RSH-CAM wasn't run in that cell, and its energies at those charges are given the same changes.", "As the Fermi level rises through the gap, the defect's charge seems to go from +3 to +1, then −1, then −2. (+3/+1) isn't settled: at a charge of +2, a further electron may well be held like the one before it, but this method can't show by how much. Whatever that state's energy, the charges +3 and +1 cross 1.55 eV above the valence-band top and 5.50 eV below the conduction-band bottom. The charge of +1 may not be stable at all, since the state at a charge of +2 may lie lower. (+1/−1) isn't settled, and came out 1.95 eV above the valence-band top and 5.11 eV below the conduction-band bottom. It takes more than one electron at once (negative U), and there the charge 0 lies 0.16 eV higher. (−1/−2) lies 2.49 eV above the valence-band top and 4.57 eV below the conduction-band bottom.", "Counting from the valence-band top, the study from r²SCAN's energies, in HSE06's gap of 5.7 eV, has (0/−1) unsettled at 0.39 eV; (−1/−2) at 1.52 eV. That puts (−1/−2) 4.14 eV below HSE06's conduction-band bottom. That study's energy at a charge of −1 isn't plain r²SCAN's, whose self-interaction tends to spread a carrier. The trapped hole's energy is taken from its orbital, as calculated in the same structure without that carrier.", "At a charge of −2, it has 6 O at 2.49 Å, where Y had 6 O at 2.28 Å. At a charge of −1, with one unpaired electron and 83% of the atoms' spin on one O, it has 6 O at 2.37 to 2.63 Å, where Y had 6 O at 2.28 Å. At a charge of +1, with one unpaired electron and 83% of the atoms' spin on one O, it has 5 O at 2.13 to 2.41 Å, where Y had 6 O at 2.28 Å (of which 1 O is now 2.64 Å away), and lies 0.4 Å off the site, and one O atom has moved 1.2 Å off its site, and two O have formed a bond of 1.47 Å. At a charge of +3, with three unpaired electrons and 84% of the atoms' spin on three O, it has 6 O at 2.12 to 2.55 Å, where Y had 6 O at 2.28 Å, and lies 0.5 Å off the site, and one O atom has moved 1.2 Å off its site, and two O have formed a bond of 1.46 Å.", "At a charge of +2 and +4 the run of a structure that isn't among the stable ones in r²SCAN didn't finish soundly, and is left out.", "The defect's own relaxation in DD-RSH-CAM gained 1.55 eV at +3, 0.49 eV at +1, 0.13 eV at 0, 0.06 eV at −1 and 0.02 eV at −2. With self-interaction taken out, the study in r²SCAN traps a hole 1.52 eV from the valence-band top, at a charge of −1. Methods can differ by half an eV or more on such a carrier, even on one structure.", "At a charge of −1 the defect can capture an electron from the conduction-band bottom, which frees 4.57 eV. The atoms then move, by 2.8 amu^½ Å in mass-weighted distance, and give 1.38 eV to phonons, so the emission peaks at 3.19 eV. Of that relaxation, 0.33 eV is the correction for the cell's size, mostly for the ions' polarisation beyond it. The motion and its forces are only those within the cell. By the forces that set off that motion, the phonons' mean energy is 48 meV, and so the Huang–Rhys factor is 29. That makes the band 0.61 eV wide at half its height in the cold, and 0.71 eV at 300 K. The two states' parabolas cross 1.8 eV up, which is the classical barrier to capture without light. Any error in DD-RSH-CAM's gap passes into these energies. Stiff modes rule the phonons' mean energy, so the Huang–Rhys factor is a lower bound. This hybrid's light wasn't checked against measurement.", "The levels on the other site are only for information, and are from r²SCAN's energies in the first supercell, counted from HSE06's valence-band top. On Y2 it costs 0.09 eV more in mid-gap, and has (0/−1) unsettled at 0.92 eV; (−1/−2) at 1.60 eV.", "This defect has no settled list of stable charges in HSE06 or DD-RSH-CAM, so the functionals aren't compared on those, or on whether it has donor or acceptor levels. The one level that can be compared is (−1/−2): r²SCAN, HSE06 and DD-RSH-CAM put it 27%, 20% and 35% of the way up their gaps, and differ by 15% of the gap. Levels that aren't settled in r²SCAN, HSE06 or DD-RSH-CAM are left out of this comparison, and the functionals may differ more on those. These results aren't independent: each hybrid starts from r²SCAN's structures and spins and tries no other charge, and r²SCAN takes HSE06's band edges.", "Across a series of dopants on Y's site in this crystal, r²SCAN, HSE06 and DD-RSH-CAM mostly agree on the trend of the levels that all three give as values. Among 10 dopants, 11 pairs of those levels have the same charges and lie at least 5% of the gap apart in some functional, and all three put 9 of these pairs in the same order. That leaves out any level that one of them doesn't settle, on which they may agree less. On whether a dopant can turn positive, negative, both or neither anywhere in the gap, they agree for 6 of the 8 whose stable charges all three give.", "The remaining notes are on the crystal's structure and ground state.", "Only estimates put some other structures of this formula higher, so one may still be lower. They rest partly on a stored DFT result in ABINIT's r²SCAN, shifted by a fit to the scale of our DFT code's r²SCAN, and partly on structures that a learned potential relaxed, and DFT didn't."]}, "run_times": {"this_property": ["Our DFT code, r²SCAN DFPT permittivity and Born charges with their ground state (40 atoms, 3×3×3 k-mesh, further k-points of its own for the field's response): 73 s on 4 vCPUs (AMD EPYC 9R45).", "Our DFT code, RPA@r²SCAN dielectric matrix at one q-point with its ground state (40 atoms, 1 k-point, 2,492 empty bands, 100 eV screening cutoff): 53 s on 16 vCPUs (AMD EPYC).", "Our DFT code, DD-RSH-CAM single point (40 atoms, 2×2×2 k-mesh): 71 s on 16 vCPUs (AMD EPYC).", "Our DFT code, DD-RSH-CAM's screened stand-in single point with band energies (40 atoms, 2×2×2 k-mesh, bands at 2 k-points): 2.0 min on 16 vCPUs (AMD EPYC).", "Our DFT code, r²SCAN single point (40 atoms, 3×3×3 k-mesh): 11 s on 4 vCPUs (Intel Xeon 6975P-C).", "Our DFT code, HSE06 single point with band energies (40 atoms, 2×2×2 k-mesh, bands at 2 k-points): 1.7 min on 16 vCPUs (AMD EPYC).", "Our DFT code, r²SCAN single point with band energies (40 atoms, 32 k-points, bands at 4 k-points): 79 s on 4 vCPUs (AMD EPYC 7R43).", "Our DFT code, r²SCAN DFPT Γ-point phonons, permittivity and Born charges with their ground state (40 atoms, 3×3×3 k-mesh, further k-points of its own for the field's response): 6 s on one H100 GPU.", "pydefect, finite-size charge corrections, 96 runs: 1 to 7 s each on 4 vCPUs, summing to 4.2 min.", "Its runs, timed or not, include those on the perfect crystal, and the semilocal search for the defect's structures."]}}